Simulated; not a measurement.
{"film": "IrAl", "face": "IrAl(110)", "precursor": "IrF6", "co_reactants": ["AlI3", "H2"], "about": "A calculated cycle of thermal atomic layer deposition (ALD), in growth on one face of the film itself, so it says nothing of nucleation on another material. Its values are calculated, and use a measurement only where they say so. The precursor and the process may never have been tried, and volatility wasn't calculated. * marks an adsorbed species, (g) a gas and (s) a solid. Formulas show which atoms are joined, and no multiple bonds.", "caveat": "In rev-vdW-DF2's tests of this slab with Cl, CO and an adatom, a finer k-mesh than the energies' moved an energy of adsorption by up to 0.04 eV (2.2%), a wider cell (where the site was the same) by 0.02 eV (1.0%), and more held layers by 0.08 eV (4.1%), where the percentages are of those energies' mean size.", "series": ["Thermal ALD on IrAl(110) with AlI3 and then H2, in which the metal's precursor changes", "Thermal ALD on IrAl(110) from IrF6, in which the co-reactant changes", "Thermal ALD from IrF6 and AlI3 and then H2, in which the film or its face changes"], "conditions": "IrF6 at 10 Pa for 2 s, then AlI3 at 100 Pa for 10 s, then H2 at 100 Pa for 10 s, each followed by 5 s in vacuum. Single AlI3 units are in equilibrium with larger molecules, which are taken to land as such units with no barrier.", "method": {"slab": "The slab was cut from the crystal at rev-vdW-DF2's lattice (a = 3.006 Å), and is 6.5 Å thick, with its lowest 50% of atoms held and Al and Ir outermost. In rev-vdW-DF2 it had the lowest surface energy, by only 1 to 3%, of 8 endings of 5 low-index faces that aren't polar, each in its smallest cell, at chemical potentials midway between those of the film's equilibria with its two neighbouring solids.", "dft": "Plane-wave PAW DFT in our DFT code. Each adsorbed fragment and each step was calculated alone on a slab about 11 to 14 Å wide. Learned potentials proposed poses and paths, and rev-vdW-DF2 gave the structures and the adsorbates' harmonic vibrations. r²SCAN+rVV10, optB88-vdW and RPBE are single points on those. optB88-vdW is close kin to rev-vdW-DF2, so their agreement shows little. RPBE has no dispersion, and can leave a molecule unbound on those structures, which acts as a false barrier to its landing, so its kinetics means little for bulky precursors.", "network": "The steps were listed by rule: the loss of each ligand, the scissions of small fragments, chosen transfers of H and of ligands, and the ways to volatile products. A step outside that list may be faster. A metal complex or silane that any of our cycles doses is taken only in the pose in which it lands, even where a step makes it on the face. Some have a form that is lower by 0.2 to about 2 eV, so such a step can be far too slow. The co-reactant by itself runs on all this cycle's steps, which depend on the precursor's ligands, so its own deposit, and whether growth counts as self-limited, can differ greatly between cycles on one face.", "rates": "Harmonic transition-state theory, on the adsorbates' own modes less a saddle's lowest, with those under 50 cm⁻¹ raised to that, and ideal gases with their full entropy. There's no tunnelling, and equivalent paths count once. Diffusion and a molecule's landing in its adsorbed state are assumed to have no barrier. An atom joins or leaves a solid, with no barrier, as a bare adatom. On a flat face a lone one usually lies well above the solid, so the last ligand may leave more easily at a real step or island. A metal atom can also do so with one of the face's O, as at a kink, and in a further run with one halogen. Either can give etching, which may or may not be real. Where DFT's layers of a compound film's own elements, or of Al or Zn, gather into islands, atoms also pass straight between those and the solids, which can speed etching as well as growth, though a step's values are a lone adatom's. Other atoms first have to leave theirs.", "simulation": "Our own mean-field rate equations, with 15 sites a nm² and nothing fitted to measurements, ran from the clean face for up to 100 cycles. Residues can go on building up for thousands, so even a growth that isn't marked as still changing may later fall, or stop. By-products never return, one with a metal, Si or B but no C or H leaves no faster than its vapour pressure in that functional allows (where it isn't also a reactant, and the calculated solids and 100 Pa of O2 can make it up; RPBE's is often many powers of ten above the others', and can give false etching), and the face keeps its structure. In a cycle, residues stay on top and block the face, and a solid that their chemical potentials favour is only noted. The precursor was also run by itself, on the steps that all its cycles on this face share, and once more with its metal's carbides, nitrides, oxides and phosphides free to grow and one atomic layer of the film within reach. Any carbon of its own can also become graphite, with no barrier, in a third such run, and in no other. In those three its own O, and its N except on a nitride, are crowded as its other fragments are. No other solid has a surface of its own, so the model can miss the growth of an oxide that ends a real window. The cycles ended sooner only where they repeated exactly, or were very slow to integrate. Any others are marked as still changing if their deposit varied by over 5% plus 0.005 atoms a nm² in the last 30, unless they swing. A swing's mean can depend on the time steps. The metal and each calculated compound of the film's two elements can grow, with no barrier to nucleation or to mixing, though a bare metal atom reaches a compound only through its pure solid, and one atomic layer of the earlier film can react in each cycle, or in the whole of a reactant's run by itself. Many windows rest on that depth. Bare foreign adatoms that are under 1e-20 a site name no solid, unless the face also holds islands of them, or bare carbon chains.", "crowding": "A fragment's binding weakens as in DFT's layers of it, or of one with the same two or more atoms other than H, and steeply beyond the densest, which a small cell can make too sharp for a large ligand. Any other, and NH3, is raised by the layer's spreading pressure times its van der Waals footprint, and if it's volatile by at most its binding. Any attraction in DFT's layers is left out, unless single atoms gather into islands. A gas with a calculated vapour pressure counts as volatile above 1e-4 Pa, a sharp switch that can itself start or stop the growth. Only this cycle's own layers lend their curves, so another cycle on this face may crowd the same fragment differently. A molecule that may lie on top of the layer takes almost no room, so one that evaporates slowly can pile up past a layer. A metal complex's saddle is raised as its reactants are, and any other by the mean of its two sides. There are no hydrogen bonds between unlike species, so NH3 and H2O are hindered too much. In 5678 of our rev-vdW-DF2 calculations of a fragment or a saddle in a layer of another, made after this rule was chosen, the mean rise was 0.52 eV, and 0.80 eV by this rule, whose mean error was 0.50 eV (77% of the rises' mean size). 40% of those layers were of O, CO, Cl or F, and 75% on pure metals. A full layer can jam, since a step's products need their whole size in it, which can give a false lack of growth. Growth can be very sensitive to those sizes: making one residue 7% smaller cut one cycle's a hundredfold, and giving fragments that differ only in H their own sizes, in place of one, moved some onsets by over 200 K, in several functionals alike. The model also assumes that H crowds only H, that bare metal atoms crowd only each other, that a co-reactant's own O, N, halogen, Si, B, Al or Zn species crowd only each other (but for O beside a halide or oxide precursor), and that all the rest crowd each other. In DFT's layers those groups do crowd each other. The assumption stands in for a real layer's defects and for reactions on top of it, so the groups' amounts can add up to more than a real face holds. One further run has a single group."}, "checks_against_measurements": ["This model missed our pass mark against published processes (70% of each outcome right, and temperatures within 50 K, better than guessing their median and 75% in order). So did an earlier version, whose cases guided its changes. It ran at its own doses, on flat faces, and is fitted to no case, but wasn't built blind to any. Growth counted, self-limited or not, at any temperature that the paper tried, unless one foreign solid stayed favoured. The figures are rev-vdW-DF2's. Its new cases are too few for a pass. Of 6 processes that grew the metal, it grew it in 3, but all of those are just old cases with one more dose. In 6 that grew an oxide or a nitride, it grew no metal, but nothing else either. For 7 precursors, its temperatures of decomposition were a mean 219 K from the published ones (42% of the absolute temperature; +162 K with its sign), or 120 K (23%; +40 K) if their carbon can become graphite, against 85 K for guessing their median. Many of the published ones are only upper bounds, and one is disputed. On the old cases, which are no test of the changes, it grew the metal in 19 of the 24 that did (RPBE in 4, and rev-vdW-DF2 in 2 if every adsorbate crowds every other), and wrongly in 3 of the 11 that didn't. It was off by 78 K (16%; +58 K) in 18 lowest reported temperatures of growth, against 47 K for guessing, and by 267 K (50%; +255 K) in 8 of decomposition, or 126 K (24%; +37 K) with graphite, against 86 K. Temperatures outside 50 to 650 °C count as those ends, and without graphite 9 of the 15 precursors didn't decompose below 650 °C. Most of the processes that grew the metal burn the ligands of Ru, Rh or Ir, and none confirms the model's growth from a chloride, or of a silicide or an aluminide.", "Against the tabulated enthalpies of 26 whole reactions of 12 precursors (halides, carbonyls and RuO₄), for each molecule of precursor, the mean absolute error was 1.57 eV (47% of the mean size) in rev-vdW-DF2, 1.59 (47%) in r²SCAN+rVV10, 1.94 (57%) in optB88-vdW and 1.76 (52%) in RPBE. Every one was too far uphill in every method, so the methods' spread doesn't show this error. VASP repeated three of them in all but RPBE, and was a further 0.05 to 0.36 eV uphill (2% to 13% of the error). In rev-vdW-DF2, 93 differences between them of over 0.3 eV (5.1 on average) were 15% off, and 95% had the right sign. So rev-vdW-DF2 missed our pass mark (0.5 eV and 15%). For 3 that burn two precursors' ligands, the mean absolute error was 5.53 eV (8.9% of the mean size) in rev-vdW-DF2, 4.46 (7.1%) in r²SCAN+rVV10, 5.67 (9.1%) in optB88-vdW and 4.88 (7.8%) in RPBE. So rev-vdW-DF2 missed our pass mark (the same).", "Against 15 barriers of small molecules on Ru, Rh, Ir and NiAl, derived from measurements (three are those of functionals that match molecular beams, one of them RPBE), the mean absolute error was 0.41 eV (46% of the mean size) in rev-vdW-DF2, 0.50 (55%) in r²SCAN+rVV10, 0.35 (39%) in optB88-vdW and 0.16 (18%) in RPBE. On average rev-vdW-DF2 put the 7 from the gas 0.56 eV (77%) too low, the 5 splittings on the surface 0.29 eV (31%) too low and the 3 recombinations 0.28 eV (22%) too high. In rev-vdW-DF2, 29 differences between them of over 0.2 eV (0.87 on average) were 58% off, and 86% had the right sign. So rev-vdW-DF2 missed our pass mark (0.2 eV and 25%, with differences under 50% off and 85% right in sign). RPBE met it. Trends between faces are barely tested. No measured case had a halogen, a precursor or a large ligand, or was on Mo or a silicide.", "Against 9 binding energies of H, O and small molecules on Ru, Rh and Ir, derived from measurements, the mean absolute error was 0.33 eV (29% of the mean size) in rev-vdW-DF2, 0.49 (43%) in r²SCAN+rVV10, 0.33 (29%) in optB88-vdW and 0.29 (25%) in RPBE. In rev-vdW-DF2, all of them were too strong. RPBE's error is mostly that of NH₃ and two alkanes, which it binds too weakly or not at all. In rev-vdW-DF2, 7 differences between them of over 0.2 eV (0.61 on average) were 25% off, and 100% had the right sign. So rev-vdW-DF2 missed our pass mark (0.2 eV and 25%, with differences under 50% off and 85% right in sign). Trends between faces are barely tested. No measured case had a halogen, a precursor or a large ligand, or was on Mo or a compound."], "this_network": {"fragments": 38, "steps": {"with a saddle": 41, "with no saddle on their lowest proposed path": 1, "with an estimated top": 4, "dropped, since a fragment of theirs falls apart by itself": 6}, "layers": 6}, "how_steps_are_given": "Each functional's list is the reaction energy and the barrier (electronic, in eV), and log10 of the rate constant per second at 200, 300 and 400 °C. All are for the bare face, and count from reactants that lie apart, so crowding changes them. A rate is the constant times each reactant's coverage, and a landing's is for one site at its dose's pressure. The bonds and the prefactor are rev-vdW-DF2's, and the prefactor goes with the electronic barrier at 300 °C. The lists of fastest steps rank only scissions, chosen transfers and desorption, and not additions or most other reverse steps, which may be faster.", "cycle": {"simulation": "rev-vdW-DF2's at 400 °C", "outcome": "self-limited growth", "its last cycle's balance for each Ir atom, to two figures, without traces but with side reactions, which an endless supply of gas can make huge": "1.8 IrF6(g) + 6.9 AlI3(g) → IrAl(s) + 0.14 IrF5(g) + 0.67 IrF4(g) + 0.14 AlF3(g) + 1.3 AlF2I(g) + 4.4 AlFI2(g) + 5.2 I2(g) + 0.072 I(g)", "doubt": "For its gases to leave at 400 °C, the model's crowding has to weaken their binding: I2's by at least 1.4 eV and IrF4's by at least 2.4 eV. On a real face they may stay, or react in another way.", "route": "One closed route along that cycle's net flows, for one unit of IrAl. Others run beside it, so its net reaction needn't be the balance. On balance this route takes up no H2.", "net": {"reaction": "IrF6(g) + 7 AlI3(g) → IrAl(s) + 6 AlFI2(g) + 9/2 I2(g)", "electronic energy, and free energy at 200, 300 and 400 °C with each gas at 1 bar, in eV": {"rev-vdW-DF2": [-6.98, -8.78, -9.14, -9.49], "r²SCAN+rVV10": [-6.54, -8.34, -8.69, -9.05], "optB88-vdW": [-6.88, -8.68, -9.04, -9.4], "RPBE": [-6.45, -8.25, -8.61, -8.97]}, "agreement": "The functionals agree on the sign at 300 °C, where they differ by up to 0.53 eV, or 6% of its mean size.", "by_other_methods": {"about": "Enthalpy at 298 K, partly from measurement. The gases and the solid's free atoms are in each method, in Gaussians, with rev-vdW-DF2's vibrations. The atoms condense by their elements' measured enthalpies of sublimation (CRC Handbook, 2000), and a compound forms from its elements in rev-vdW-DF2. It has no spin–orbit coupling, whose lowering of a heavy atom would put deposition further downhill. No rate or simulation uses it. Against the tabulated enthalpies of 12 reductions of gaseous halides and oxides by H₂, the mean absolute error was 0.46 eV (20% of the mean size) in ωB97M-V, 0.55 (23%) in ωB97M(2) and 0.35 (15%) in CCSD(T). So ωB97M-V missed our pass mark (0.5 eV and 15%). On the 26 reactions by which the slabs' methods were checked, the mean absolute error was 0.72 eV (21% of the mean size) in ωB97M-V, 0.85 (25%) in ωB97M(2) and 0.32 (9.4%) in CCSD(T). On the 3 that burn ligands, the mean absolute error was 1.68 eV (2.7% of the mean size) in ωB97M-V, 1.68 (2.7%) in ωB97M(2) and 0.32 (2.1%) in CCSD(T) (on the 1 that gave a value). No scored case had Rh or Ir.", "enthalpy_at_25_°C_eV": {"CCSD(T)": -8.01, "ωB97M-V": -7.76, "ωB97M(2)": -6.97}}}, "doses": [{"dose": "IrF6", "sum": "IrF6(g) → Ir(s) + 6 F*", "steps": [{"step": "IrF6(g) → IrF6*", "rev-vdW-DF2": [-4.2, 0.0, 3.7, 3.6, 3.6], "r²SCAN+rVV10": [-4.55, 0.0, 3.7, 3.6, 3.6], "optB88-vdW": [-4.7, 0.0, 3.7, 3.6, 3.6], "RPBE": [-2.59, 0.0, 3.7, 3.6, 3.6]}, {"step": "IrF6* → IrF5* + F*, with no saddle by assumption", "note": "Many starts of IrF6* fell apart as they relaxed on the learned potential PET-MAD, so the simulation lets it split and rejoin with no saddle, beside any path that has one. DFT didn't test that.", "reaction_energy_eV": {"rev-vdW-DF2": -2.09, "r²SCAN+rVV10": -1.87, "optB88-vdW": -2.06, "RPBE": -2.32}}, {"step": "IrF5* → IrF4* + F*", "rev-vdW-DF2": [-1.2, 0.31, 9.8, 10.3, 10.7], "r²SCAN+rVV10": [-1.19, 0.33, 9.6, 10.2, 10.6], "optB88-vdW": [-1.3, 0.31, 9.8, 10.4, 10.8], "RPBE": [-1.15, 0.32, 9.7, 10.3, 10.7], "bonds_at_the_saddle": "Ir–F 2.44 Å", "log10_prefactor": 13.1}, {"step": "IrF4* → IrF3* + F*", "note": "In DFT further bonds parted beyond its top.", "rev-vdW-DF2": [-0.25, 0.71, 6.6, 7.9, 8.9], "r²SCAN+rVV10": [-0.14, 0.7, 6.7, 8.0, 9.0], "optB88-vdW": [-0.13, 0.67, 7.1, 8.3, 9.2], "RPBE": [-0.53, 0.59, 7.9, 9.0, 9.8], "bonds_at_the_saddle": "Ir–F 3.17 Å", "log10_prefactor": 14.2}, {"step": "IrF3* → IrF2* + F*", "note": "In DFT further bonds parted beyond its top.", "rev-vdW-DF2": [-0.07, 0.59, 7.7, 8.8, 9.5], "r²SCAN+rVV10": [0.09, 0.66, 7.0, 8.2, 9.0], "optB88-vdW": [-0.2, 0.51, 8.5, 9.5, 10.1], "RPBE": [-0.04, 0.46, 9.0, 9.9, 10.5], "bonds_at_the_saddle": "Ir–F 2.35 Å", "log10_prefactor": 14.0}, {"step": "IrF2* → IrF* + F*", "rev-vdW-DF2": [-0.47, 0.52, 7.8, 8.8, 9.4], "r²SCAN+rVV10": [-0.38, 0.64, 6.5, 7.7, 8.5], "optB88-vdW": [-0.5, 0.43, 8.8, 9.5, 10.1], "RPBE": [-0.63, 0.48, 8.2, 9.1, 9.7], "bonds_at_the_saddle": "Ir–F 2.31 Å", "log10_prefactor": 13.3}, {"step": "IrF* → Ir* + F*", "rev-vdW-DF2": [0.19, 1.7, 3.6, 4.9], "r²SCAN+rVV10": [0.35, 1.05, 1.5, 3.4, 4.8], "optB88-vdW": [0.06, 1.0, 2.0, 3.9, 5.2], "RPBE": [0.25, 0.4, 2.5, 4.0], "bonds_at_the_saddle": "Ir–F 2.53 Å", "log10_prefactor": 12.7}, {"step": "Ir* → Ir(s)", "reaction_energy_eV": {"rev-vdW-DF2": -1.71, "r²SCAN+rVV10": -1.82, "optB88-vdW": -1.55, "RPBE": -1.53}}]}, {"dose": "AlI3", "sum": "Ir(s) + 7 AlI3(g) + 6 F* → IrAl(s) + 6 AlFI2(g) + 9/2 I2(g)", "steps": [{"step": "AlI3(g) → AlI3*", "times": "7", "rev-vdW-DF2": [-3.26, 0.0, 4.6, 4.6, 4.5], "r²SCAN+rVV10": [-3.6, 0.0, 4.4, 4.6, 4.5], "optB88-vdW": [-3.19, 0.0, 4.6, 4.6, 4.5], "RPBE": [-1.97, 0.0, 4.6, 4.6, 4.5]}, {"step": "AlI3* → AlI2* + I*", "times": "6", "rev-vdW-DF2": [-0.03, 0.03, 12.0, 12.1, 12.1], "r²SCAN+rVV10": [-0.07, 0.01, 12.3, 12.3, 12.3], "optB88-vdW": [0.04, 0.05, 11.8, 11.9, 12.0], "RPBE": [-0.06, 0.06, 11.7, 11.9, 11.9], "bonds_at_the_saddle": "Al–I 3.28 Å", "log10_prefactor": 12.4}, {"step": "AlI3* → AlI* + 2 I*, with no saddle by assumption", "note": "Many starts of AlI3* fell apart as they relaxed on the learned potential PET-MAD, so the simulation lets it split and rejoin with no saddle, beside any path that has one. DFT didn't test that.", "reaction_energy_eV": {"rev-vdW-DF2": -0.53, "r²SCAN+rVV10": -0.68, "optB88-vdW": -0.4, "RPBE": -0.55}}, {"step": "AlI2* + F* → AlFI2*", "times": "6", "note": "In DFT further bonds parted beyond its top.", "rev-vdW-DF2": [-1.37, 0.13, 10.7, 11.0, 11.2], "r²SCAN+rVV10": [-1.55, 0.09, 11.2, 11.4, 11.5], "optB88-vdW": [-1.27, 0.15, 10.6, 10.8, 11.0], "RPBE": [-1.12, 0.18, 10.2, 10.5, 10.8], "bonds_at_the_saddle": "Al–F 3.42 Å", "log10_prefactor": 12.2}, {"step": "AlFI2* → AlFI2(g)", "times": "6", "rev-vdW-DF2": [3.17, 3.17, -15.7, -10.0, -6.0], "r²SCAN+rVV10": [3.53, 3.53, -19.4, -13.1, -8.6], "optB88-vdW": [3.09, 3.09, -14.8, -9.2, -5.4], "RPBE": [2.01, 2.01, -3.3, 0.3, 2.7], "log10_prefactor": 17.9}, {"step": "AlI* → Al* + I*", "rev-vdW-DF2": [0.22, 0.58, 6.2, 7.2, 8.0], "r²SCAN+rVV10": [0.24, 0.65, 5.4, 6.6, 7.4], "optB88-vdW": [0.33, 0.61, 5.9, 7.0, 7.8], "RPBE": [0.63, 0.87, 3.1, 4.7, 5.8], "bonds_at_the_saddle": "Al–I 2.78 Å", "log10_prefactor": 12.3}, {"step": "Ir(s) + Al* → IrAl(s)", "reaction_energy_eV": {"rev-vdW-DF2": -0.97, "r²SCAN+rVV10": -1.13, "optB88-vdW": -0.99, "RPBE": -1.17}}, {"step": "2 I* → I2(g)", "times": "9/2", "note": "No minimum was found for I2*, whose pieces stand for it.", "rev-vdW-DF2": [3.62, 3.62, -22.3, -15.7, -11.1], "r²SCAN+rVV10": [4.08, 4.08, -27.1, -19.7, -14.6], "optB88-vdW": [3.49, 3.49, -20.9, -14.6, -10.2], "RPBE": [2.67, 2.67, -12.2, -7.4, -4.0], "log10_prefactor": 16.1}]}]}, "competing_reactions": {"fastest_steps_of_each_reactant_and_ligand": {"IrF6*": [{"step": "IrF6* → IrF5* + F*", "rev-vdW-DF2": [-2.09, 0.02, 12.5, 12.6, 12.6], "r²SCAN+rVV10": [-1.87, 0.04, 12.3, 12.4, 12.5], "optB88-vdW": [-2.06, 0.03, 12.5, 12.5, 12.6], "RPBE": [-2.32, 0.0, 12.8, 12.8, 12.8], "bonds_at_the_saddle": "Ir–F 2.45 Å", "log10_prefactor": 12.8}, {"step": "IrF6* → IrF6(g)", "rev-vdW-DF2": [4.2, 4.2, -27.2, -19.6, -14.2], "r²SCAN+rVV10": [4.55, 4.55, -31.0, -22.7, -16.9], "optB88-vdW": [4.7, 4.7, -32.6, -24.0, -18.0], "RPBE": [2.59, 2.59, -10.1, -5.4, -2.2], "log10_prefactor": 17.3}], "AlI3*": [{"step": "AlI3* → AlI* + 2 I*, with no saddle by assumption", "values": "as above"}, {"step": "AlI3* → AlI2* + I*", "values": "as above"}, {"step": "AlI3* → AlI3(g)", "rev-vdW-DF2": [3.26, 3.26, -16.5, -10.7, -6.6], "r²SCAN+rVV10": [3.6, 3.6, -20.2, -13.7, -9.2], "optB88-vdW": [3.19, 3.19, -15.7, -10.0, -6.0], "RPBE": [1.97, 1.97, -2.7, 0.7, 3.1], "log10_prefactor": 18.0}], "H2*": [{"step": "H2* → 2 H*, with no saddle by assumption", "note": "Many starts of H2* fell apart as they relaxed on the learned potential PET-MAD, so the simulation lets it split and rejoin with no saddle, beside any path that has one. DFT didn't test that.", "reaction_energy_eV": {"rev-vdW-DF2": -1.2, "r²SCAN+rVV10": -1.43, "optB88-vdW": -1.09, "RPBE": -1.04}}, {"step": "H2* → H2(g)", "rev-vdW-DF2": [0.04, 0.04, 11.7, 11.6, 11.5], "r²SCAN+rVV10": [0.04, 0.04, 11.7, 11.6, 11.5], "optB88-vdW": [0.06, 0.06, 11.5, 11.5, 11.4], "RPBE": [-0.01, 0.0, 12.2, 12.0, 11.9], "log10_prefactor": 11.9}, {"step": "H2* + F* → HF* + H*", "note": "Its top isn't a converged saddle, but is held where a learned potential's was.", "rev-vdW-DF2": [-0.22, 0.0, 10.4, 10.5, 10.5], "r²SCAN+rVV10": [-0.4, 0.0, 12.8, 12.4, 12.1], "optB88-vdW": [-0.01, 0.17, 8.3, 8.7, 8.9], "RPBE": [-0.1, 0.05, 9.6, 9.7, 9.8], "log10_prefactor": 10.5}]}, "the_precursor_alone": {"about": "One dose and purge of the precursor on the clean face at 400 °C, in rev-vdW-DF2's simulation.", "gases_given_off_less_taken_up_per_nm2": {"IrF6(g)": -6.7, "IrF4(g)": 2.1, "AlF3(g)": 0.56, "IrF5(g)": 0.55}, "left_on_each_nm2": {"F*": 13, "AlF3*": 4.7, "Ir*": 0.067}, "doubt": "For its gases to leave at 400 °C, the model's crowding has to weaken their binding: IrF4's by at least 2.4 eV and IrF5's by at least 3.2 eV. On a real face they may stay, or react in another way.", "one_of_its_routes": "IrF6(g) → IrF4(g) + 2 F*", "steps": [{"step": "IrF6(g) → IrF6*", "values": "as above"}, {"step": "IrF6* → IrF5* + F*, with no saddle by assumption", "values": "as above"}, {"step": "IrF5* → IrF4* + F*", "values": "as above"}, {"step": "IrF4* → IrF4(g)", "rev-vdW-DF2": [5.01, 5.01, -34.3, -25.1, -18.7], "r²SCAN+rVV10": [5.12, 5.12, -35.4, -26.1, -19.5], "optB88-vdW": [5.32, 5.32, -37.5, -27.8, -21.0], "RPBE": [3.6, 3.6, -19.3, -12.7, -8.2], "log10_prefactor": 19.0}]}, "by_thermodynamics": {"about": "Each reactant's most favourable overall reaction by itself or with the film, whatever its rate, among the calculated solids and this network's gases, by rev-vdW-DF2's free energy at 300 °C.", "IrF6": {"reaction": "2 IrAl(s) + IrF6(g) → 2 AlF3(s) + 3 Ir(s)", "electronic energy, and free energy at 200, 300 and 400 °C with each gas at 1 bar, in eV": {"rev-vdW-DF2": [-15.41, -14.24, -14.01, -13.79], "r²SCAN+rVV10": [-16.25, -15.07, -14.84, -14.62], "optB88-vdW": [-16.02, -14.84, -14.62, -14.39], "RPBE": [-13.09, -11.91, -11.68, -11.46]}, "agreement": "The functionals agree on the sign at 300 °C, where they differ by up to 3.16 eV, or 23% of its mean size."}, "AlI3": "none", "H2": "none"}, "decomposition_in_the_gas": {"method": "Single points in Gaussian bases in our DFT code, on PBE0-D3(BJ) structures, for the single steps that a search with the learned potential OrbMol-v2 found likeliest. Saddles have transition-state theory's rates, and bonds that break without one a ceiling, from rejoining at every collision. The rates are for 10 Pa of the vapour in 100 Pa of N2, and are forward ones alone, so less is lost where the products rejoin. Surfaces, chains and routes of several steps aren't counted, and can be far faster. Against 5 measured rates of silanes' and aluminium alkyls' eliminations at high pressure, the rates were off by a mean factor of 18.1 in ωB97M-V, 19.8 in PBE0-D3(BJ) and 86.0 in r²SCAN-D4. As free-energy barriers, in ωB97M-V, 8 differences between them of over 0.2 eV (0.68 on average) were 29% off, and 100% had the right sign. So ωB97M-V missed our pass mark (tenfold, with differences under 50% off and 85% right in sign). No transition metal's rate was checked, nor the slowing at low pressure. These rates aren't in the simulation.", "IrF6": {"fastest_at_400_°C": "IrF6 → IrF5 + F", "log10 of a ceiling on the calculated channels' forward rate per second at 200, 300 and 400 °C": {"ωB97M-V": [-12.5, -7.4, -4.0], "PBE0-D3(BJ)": [-14.9, -9.2, -5.4], "r²SCAN-D4": [-21.1, -14.2, -9.4], "ωB97M(2)": [-13.8, -8.3, -4.7], "CCSD(T)": [-13.4, -8.0, -4.5]}}, "AlI3": {"fastest_at_400_°C": "AlI3 → AlI2 + I", "log10 of a ceiling on the calculated channels' forward rate per second at 200, 300 and 400 °C": {"ωB97M-V": [-21.0, -15.3, -11.3], "PBE0-D3(BJ)": [-20.9, -15.2, -11.2], "r²SCAN-D4": [-20.4, -14.8, -10.9], "ωB97M(2)": [-22.0, -16.1, -12.0], "CCSD(T)": [-21.9, -16.1, -12.0]}, "notes_on_the_results": {"doubts": ["The splitting of Al2I6 isn't counted as decomposition. In ωB97M-V, 14.1% of the formula units in 10 Pa are single AlI3 at 100 °C, and 100% at 400 °C. The total lacks their reactions with each other, and the oligomers' own channels."]}}, "H2": {"fastest_at_400_°C": "H2 → 2 H", "log10 of a ceiling on the calculated channels' forward rate per second at 200, 300 and 400 °C": {"ωB97M-V": [-39.8, -31.6, -25.8], "PBE0-D3(BJ)": [-38.0, -30.1, -24.5], "r²SCAN-D4": [-39.4, -31.3, -25.6], "ωB97M(2)": [-39.8, -31.6, -25.8], "CCSD(T)": [-40.2, -31.9, -26.1]}}}}, "simulated_growth": {"about": "Simulated every 25 °C. Growth is the metal's atoms a nm² in the last cycle, and counts from 0.15. It's unlimited, as in chemical vapour deposition, if it's over 30 or if a dose of the precursor by itself still deposits over a quarter as much after 200 to 1,900 s of it, on the shared steps, which lack any traps or routes that this cycle's add. That deposit may then still be changing, by tenfold or more. What one reactant deposits otherwise is named at about that share, and etching is a net loss of the metal. Such rates assume an endless supply of gas. Self-limited growth needn't be saturated, since the cycle may clear the residues that stop a reactant by itself. A window is where growth is self-limited, the metal's share of the deposit is within 9 at.% of the film's, the precursor doesn't go on depositing with its residues, and no foreign solid is named. One is named only if it's favoured at the end of every dose (in unlimited growth, of the precursor's), among the elements and the incomplete set of compounds, nearly all binary, that were calculated. The face also has to hold over one atom a nm² of each of its foreign elements, even if only in whole ligands, so a solid may be favoured within a window too. Of several, the one that gains most for each of its atoms is named, though another may be more stable. Where the cycles swing, and no solid passes that test in all of them, one that passes it in over half of them is named. All four functionals put every checked deposition from a halide, a carbonyl or RuO4 too far uphill, by about half of its enthalpy's mean size, so a lack of growth, or etching, may be false even where they agree.", "doubt": "AlF or AlF2I or AlF3 or IrF4 leaves as fast as its vapour pressure in the model allows at 375 to 475 °C in rev-vdW-DF2; 50 to 75, 325 and 500 to 650 °C in r²SCAN+rVV10; 50, 300 and 425 to 525 °C in optB88-vdW; 150 to 200 °C in RPBE. That rate is an upper bound, and the pressure can be several powers of ten off, so any etching, onset or end of growth there is unsure. At 325 to 350 °C in rev-vdW-DF2; 450 °C in r²SCAN+rVV10; 325 to 375 °C in optB88-vdW the cycles don't settle, but swing, and their mean is given. Such swings need the model's uniform layer, and may not be real. In rev-vdW-DF2 at 275 to 350 °C a dose converts or removes nearly all of the main solid in the one layer within reach, so with a deeper reach it might go on. Near or below the simulated amounts of F*, DFT's layers rebuild the face or react, so their saturation is unsure, and a real face may go on reacting.", "rev-vdW-DF2": {"outcomes": {"50 to 250 °C": "no growth of IrAl, with solid AlF3 favoured", "275 to 325 °C": "self-limited growth, off the film's composition, with solid AlF3 favoured; a dose converts or removes nearly all of the main solid within reach, so the amounts may depend on that assumed depth", "375 to 425 °C": "self-limited growth", "450 to 650 °C": "self-limited growth; a dose converts or removes nearly all of the main solid within reach, so the amounts may depend on that assumed depth"}, "°C": [100, 150, 200, 250, 300, 350, 400], "Ir in a cycle": [0, 0.011, 0.043, 0.14, 0.57, 1.8, 3.9], "Al in a cycle": [-0.0066, -0.066, 0, -0.061, 0.24, 0.82, 3.9], "Ir from the precursor alone": [0, 0, 0, 0, 0, 0, 0], "still_changing_in_the_last_cycle": "250 °C", "where_the_layer_swings_from_cycle_to_cycle_so_that_the_last_ones'_mean_is_given": "225 and 275 to 350 °C", "at_250_°C_where_the_cycles_give_no_growth": {"left_on_each_nm2": {"AlF2*": 4.1, "AlF*": 0.39, "AlF3*": 0.35}, "most_limiting_step": "IrF* → Ir* + F*, in the dose and purge of IrF6. Made ten times faster both ways, it raises the growth a few cycles later from 0.14 to 1, the most of 15 tried that pile up no residue. Over the last 20 of 200 more cycles the mean growth is 1 with that haste, and 0.14 without. It makes a bare adatom, which real growth may not need."}}, "r²SCAN+rVV10": {"outcomes": {"50 to 100 °C": "no growth of IrAl, with solid AlF3 favoured", "125 to 325 °C": "self-limited growth, off the film's composition, with solid AlF3 favoured", "350 to 375 °C": "self-limited growth, off the film's composition, with solid AlF3 favoured; a dose converts or removes nearly all of the main solid within reach, so the amounts may depend on that assumed depth", "400 to 425 °C": "self-limited growth, off the film's composition; a dose converts or removes nearly all of the main solid within reach, so the amounts may depend on that assumed depth", "450 to 500 °C": "self-limited growth; a dose converts or removes nearly all of the main solid within reach, so the amounts may depend on that assumed depth", "525 to 575 °C": "self-limited growth", "600 to 650 °C": "self-limited growth; a dose converts or removes nearly all of the main solid within reach, so the amounts may depend on that assumed depth"}, "°C": [100, 150, 200, 250, 300, 350, 400], "Ir in a cycle": [0.0081, 0.68, 1.0, 0.9, 1.3, 2.0, 2.9], "Al in a cycle": [-0.0087, 0, 0, 0, 0, 0.6, 1.4], "Ir from the precursor alone": [0, 0, 0, 0, 0, 0, 0], "where_the_layer_swings_from_cycle_to_cycle_so_that_the_last_ones'_mean_is_given": "50 and 350 to 500 °C", "at_100_°C_where_the_cycles_give_no_growth": {"left_on_each_nm2": {"H*": 13, "F*": 7.5, "AlF3*": 4.7}, "most_limiting_step": "HF* → HF(g), in the dose and purge of IrF6. Its barrier on the bare face is 0.31 eV. Made ten times faster both ways, it raises the growth a few cycles later from 0.0081 to 0.2, the most of 16 tried that pile up no residue. Over the last 20 of 200 more cycles the mean growth is 0.19 with that haste, and 0.0081 without."}}, "optB88-vdW": {"outcomes": {"50 °C": "self-limited growth, off the film's composition, with solid AlF3 favoured", "75 to 250 °C": "no growth of IrAl, with solid AlF3 favoured", "275 °C": "self-limited growth, off the film's composition, with solid AlF3 favoured", "300 to 400 °C": "self-limited growth, off the film's composition, with solid AlF3 favoured; a dose converts or removes nearly all of the main solid within reach, so the amounts may depend on that assumed depth", "425 to 475 °C": "self-limited growth", "500 to 650 °C": "self-limited growth; a dose converts or removes nearly all of the main solid within reach, so the amounts may depend on that assumed depth"}, "°C": [100, 150, 200, 250, 300, 350, 400], "Ir in a cycle": [0, 0, 0.012, 0.1, 0.49, 1.8, 3.7], "Al in a cycle": [-0.016, -0.031, -0.054, 0, 0.34, 0.65, 2.3], "Ir from the precursor alone": [0, 0, 0, 0, 0, 0, 0], "where_the_film_loses_almost_only_Al,_which_can't_last": "75 to 150 °C", "where_the_layer_swings_from_cycle_to_cycle_so_that_the_last_ones'_mean_is_given": "275 to 400 °C"}, "RPBE": {"outcomes": {"50 °C": "no growth of IrAl, with solid AlF3 favoured", "75 to 175 °C": "no growth of IrAl", "200 to 250 °C": "no growth of IrAl; a dose converts or removes nearly all of the main solid within reach, so the amounts may depend on that assumed depth", "275 to 650 °C": "self-limited growth; a dose converts or removes nearly all of the main solid within reach, so the amounts may depend on that assumed depth"}, "°C": [100, 150, 200, 250, 300, 350, 400], "Ir in a cycle": [0, 0.0059, 0.03, 0.13, 2.6, 3.6, 7.2], "Al in a cycle": [-0.044, 0.0059, 0.03, 0.13, 2.6, 3.6, 7.2], "Ir from the precursor alone": [0, 0, 0, 0, 0, 0, 0], "where_the_film_loses_almost_only_Al,_which_can't_last": "100 °C", "at_250_°C_where_the_cycles_give_no_growth": {"left_on_each_nm2": {"AlI*": 2.5, "I*": 2.3}, "most_limiting_step": "IrF* → Ir* + F*, in the dose and purge of IrF6. Made ten times faster both ways, it raises the growth a few cycles later from 0.13 to 0.9, the most of 23 tried that pile up no residue. Over the last 20 of 200 more cycles the mean growth is 0.9 with that haste, and 0.13 without. It makes a bare adatom, which real growth may not need."}}, "rev-vdW-DF2, if every adsorbate crowds every other": {"50 to 225 °C": "no growth of IrAl", "250 to 275 °C": "no growth of IrAl, with solid AlF3 favoured", "300 to 325 °C": "self-limited growth, off the film's composition, with solid AlF3 favoured", "350 °C": "self-limited growth, off the film's composition", "425 to 550 °C": "self-limited growth, off the film's composition", "575 to 650 °C": "self-limited growth"}}, "one_simulated_cycle": {"about": "Cycle 3 of rev-vdW-DF2's simulation at 400 °C, on each nm². Only the largest amounts are given.", "doses": [{"dose": "IrF6", "gases_given_off_less_taken_up": {"IrF6(g)": -7.1, "IrF4(g)": 2.6, "AlI3(g)": 1.8, "AlF3(g)": 0.56, "IrF5(g)": 0.55, "I2(g)": 0.3, "AlF2I(g)": 0.08}, "left_after_its_purge": {"F*": 13, "AlF3*": 4.7, "Ir*": 0.065}, "change_in_solids": {"Ir(s)": 3.2, "IrAl(s)": 0.61}}, {"dose": "AlI3", "gases_given_off_less_taken_up": {"AlI3(g)": -29, "I2(g)": 20, "AlFI2(g)": 17, "AlF2I(g)": 5.0, "I(g)": 0.28, "AlI(g)": 0.16}, "left_after_its_purge": {"AlI*": 6.2, "Al*": 1.7, "I*": 0.074}, "change_in_solids": {"IrAl(s)": 3.3, "Ir(s)": -3.2}}, {"dose": "H2", "gases_given_off_less_taken_up": {"HI(g)": 0.065, "H2(g)": -0.033, "AlI3(g)": 0.0084}, "left_after_its_purge": {"AlI*": 6.0, "Al*": 1.9, "I*": 0.21}, "change_in_solids": {}}]}, "simulated_window_up_to_400_°C": {"rev-vdW-DF2": "375 to 400 °C", "r²SCAN+rVV10": "none", "optB88-vdW": "none", "RPBE": "275 to 400 °C", "agreement": "The functionals disagree on whether there is one.", "rev-vdW-DF2, if every adsorbate crowds every other": "375 to 400 °C", "rev-vdW-DF2, if a metal atom can join or leave the film with one halogen, as at a kink": "375 to 400 °C", "caveat": "Within rev-vdW-DF2's window, a long dose of the precursor by itself favours solid AlF3. It might go on decomposing on that solid, which the model can't show, so a real window may end far lower.", "solids_within_a_cycle": "At 400 °C rev-vdW-DF2 favours solid AlF3 after IrF6, by 1.64 eV an atom. The model keeps such atoms on top, for another dose to remove, so a real film may be less pure, or that solid.", "self-limited growth, without the window's other conditions": {"rev-vdW-DF2": "275 to 400 °C", "r²SCAN+rVV10": "125 to 400 °C", "optB88-vdW": "50 and 275 to 400 °C", "RPBE": "275 to 400 °C"}}}